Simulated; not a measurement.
{"formula": "FeRhAl2", "space_group": "P4/mmm", "property": "magnetocrystalline anisotropy and orbital moments", "method": {"name": "r²SCAN with spin–orbit coupling, in the projected form, by second variation, summed by tetrahedra", "program": "dft", "known_error": "On 20 ferromagnetic metals in our tests, given their measured structures and orders, it had the measured easy direction for 16 and the anisotropy constant within a factor of two for 10, but another order can reverse its sign. r²SCAN has no unique form for spins that can tilt. On 60 random magnets with small cells, in the DFT code but with smearing, older PAW data and coarser k-meshes, the spin–orbit part in its multicollinear form, which we trust less, differed from the projected form's by a median of 21%, and had the other sign for 6. In the projected form, second variation came within 10% of self-consistent runs for 56 of the 58 of those that had both."}, "notes": ["In the calculated order, spins are opposed in all of the Fe–Fe pairs at 2.88 Å and in none at 4.08 Å. The real crystal's pattern can be another.", "The anisotropy is for 0 K, and includes the dipolar energy. We haven't tested the orbital moments against measurements.", "The remaining notes are on the crystal's structure and ground state.", "r²SCAN puts the magnetic metals Cr, Fe and Co too low in energy beside many of their compounds, so one that has been made can seem unstable, most of all where that element is among its competing phases.", "r²SCAN can give a metal moments that are too large, or that the real one lacks, and can choose the wrong order."], "caution": "Some of these results are doubtful; see the notes after them.", "values": {"anisotropy_constant_MJ_per_m3": 0.022, "anisotropy_energy_meV_per_magnetic_atom": 0.0072, "easy_axis": "c", "direction_is_clear_of_the_k_point_error": true, "orbital_moments_μB": {"spins along c": {"Fe": 0.046, "Rh": 0.003}, "spins along a": {"Fe": 0.044, "Rh": 0.013}}}, "structure": {"cell": {"a": 2.884, "c": 6.221}, "sites": [["Fe", "1a", 0, 0, 0], ["Rh", "1b", 0, 0, 0.5], ["Al", "2h", 0.5, 0.5, 0.2508]], "relaxed_in": "r²SCAN", "starting_structure": "a calculated one from the Alexandria database"}, "ground_state": {"method": "r²SCAN", "program": "dft", "energy_above_hull_meV_per_atom": 35, "magnetic_order": "antiferromagnetic"}, "notes_on_the_results": {"notes": ["Spin–orbit coupling is added to the collinear state by second variation. In r²SCAN the spin moments within atomic spheres are Fe ±2.14, Rh ±0.14 μB.", "The easy axis is c. Spins at right angles to it, along a, cost 0.0072 meV per magnetic atom more, so K = 0.0223 MJ/m³, to within about 0.0108 from the k-points and how they are summed.", "In meV per magnetic atom, the energy along a less that along c is made of −0.0185 from spin–orbit coupling in second variation with smearing, +0.0048 from removing the smearing and +0.0208 from the dipolar fields between the atoms (without a sample's shape). Half the change in each element's spin–orbit energy is Fe −0.1187, Rh +0.1070, Al −0.0087. That splits what two elements cause together equally between them, and would add up to the first part if second order were exact.", "Orbital moments are means over a site's atoms, projected on orthogonalised (Löwdin) atomic orbitals, in second variation, and positive where parallel to the atom's spin.", "The elements' parts nearly cancel, so second variation may be far off a self-consistent result.", "The dipolar part is summed over the spin density of the run without spin–orbit coupling. It leaves out each atom's field on itself, taking an atom to be all the points that lie nearest to it. With touching spheres as the atoms, it would be +0.0183 meV per magnetic atom, in place of +0.0208.", "In its projected form, r²SCAN sees the spin density only along the direction that is being tested, so a tilt of the spins away from that direction has no exchange field.", "The finest k-mesh has 3,456 points. The directions' energies are summed on it by tetrahedra, which have no smearing but converge more slowly with the k-mesh. The density, the spin and orbital moments and the elements' shares have a Gaussian smearing of 0.1 eV. The PAW data and the cutoff, of 561 eV, are the defaults of the DFT code."]}, "run_times": {"this_property": ["r²SCAN single point (8 atoms, 432 k-points, spin-polarised): 7 s on 4 vCPUs (Intel Xeon).", "NumPy and SciPy, dipolar sum over the spin density: 2 s on 4 vCPUs (Intel Xeon).", "r²SCAN single point with force-theorem magnetic anisotropy, continued from the converged state (8 atoms, 432 k-points, 3,456-point k-mesh for the non-self-consistent bands, spin-polarised): 75 s on 4 vCPUs (Intel Xeon).", "Together these used 5.6 vCPU-minutes."]}}